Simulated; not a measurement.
{"fragment": "I", "formula": "I", "face": "Ti₅Si₃(0001)", "about": "Part of a network of reactions for the thermal atomic layer deposition of Ti5Si3 on itself. The slab was cut from the crystal at rev-vdW-DF2's lattice (a = 7.444, c = 5.105 Å), and is 7.7 Å thick, with its lowest 53% of atoms held and Si and Ti outermost. In rev-vdW-DF2 it had the lowest surface energy of 13 endings of 3 low-index faces that aren't polar, each in its smallest cell, at chemical potentials midway between those of the film's equilibria with its two neighbouring solids. It's a magnet in rev-vdW-DF2, with up to 0.3 μB on an atom, and the learned potentials that proposed its structures take no spin. In rev-vdW-DF2's tests of this slab with Cl, CO and an adatom, a finer k-mesh than the energies' moved an energy of adsorption by up to 0.005 eV (0.2%), and more held layers by 0.08 eV (3.8%), where the percentages are of those energies' mean size. The moments lie in the slab's held underside, and the calculated crystal has none. They vary by a few μB a cell with the method and the k-mesh, at little cost in energy. r²SCAN+rVV10 would make the clean slab a stronger magnet, and 10 meV an atom lower than without spin, but that state isn't used.", "method": "Plane-wave PAW DFT. rev-vdW-DF2 made the structures and vibrations, from starts that learned potentials proposed, and r²SCAN+rVV10, optB88-vdW and RPBE are single points on those structures. optB88-vdW is close kin to rev-vdW-DF2, so their agreement shows little, and RPBE has no dispersion, so it binds large fragments too weakly. A star marks what is adsorbed. Each fragment is alone in its cell on a clean face, where a film that grows is crowded and rough. Energies are electronic, with no zero-point energy unless they say so. The slab is Ti54Si36, with its lowest 48 atoms held, in a cell of 1.44 nm² by 22.5 Å, with a dipole correction. Its k-mesh is 2×2 shifted for structures and 3×3 shifted for energies, which are extrapolated from a Gaussian smearing of 0.2 eV. Each energy had a search for lower electronic states. rev-vdW-DF2's also tested for a magnet, and the other methods have spin only where it found one. Free molecules and solids were relaxed in rev-vdW-DF2 too, in cells and meshes of their own, and each method has one cutoff for them and the slab. Atoms count as bonded within 1.22 times the sum of their covalent radii plus 0.1 Å, and hollows of different stacking aren't told apart. Wavenumbers are with the slab held still, so by the reduced mass the stretch of a bond to one of its atoms is too low, by up to about half where that atom is much the lighter.", "search": "The learned potential PET-MAD relaxed 32 starts, which were made by docking it at random sites. Another learned potential relaxed 48 more starts. DFT relaxed 1 of the proposed structures.", "known_errors": ["Against 9 binding energies of H, O and small molecules on Ru, Rh and Ir, derived from measurements, the mean absolute error was 0.33 eV (29% of the mean size) in rev-vdW-DF2, 0.49 (43%) in r²SCAN+rVV10, 0.33 (29%) in optB88-vdW and 0.29 (25%) in RPBE. In rev-vdW-DF2, all of them were too strong. RPBE's error is mostly that of NH₃ and two alkanes, which it binds too weakly or not at all. In rev-vdW-DF2, 7 differences between them of over 0.2 eV (0.61 on average) were 25% off, and 100% had the right sign. So rev-vdW-DF2 missed our pass mark (0.2 eV and 25%, with differences under 50% off and 85% right in sign). Trends between faces are barely tested. No measured case had a halogen, a precursor or a large ligand, or was on Mo or a compound.", "A random 75 early fragments were searched again, about three times as hard and from another seed. In rev-vdW-DF2 that found a state over 0.1 eV lower (3% of a mean formation energy) in 6 of them, by at most 0.8 eV. The larger ones among them had had about 50 to 65 starts on PET-MAD, where later ones have 112."], "adsorption_energy_eV": {"reaction": "I(g) → I*", "unpaired_electrons_in_the_gas": 1, "rev-vdW-DF2": -4.08, "r²SCAN+rVV10": -4.19, "optB88-vdW": -4.04, "RPBE": -3.4, "range": "0.79 eV, 20% of their mean size (0.15 eV without RPBE)", "signs": "agree"}, "formation_energy_eV": {"reaction": "HI(g) → I* + 0.5 H2(g)", "rev-vdW-DF2": -2.96, "r²SCAN+rVV10": -3.1, "optB88-vdW": -2.96, "RPBE": -2.37, "range": "0.73 eV, 26% of their mean size (0.14 eV without RPBE)", "signs": "agree"}, "desorption": {"about": "Whole, by detailed balance with an ideal gas, assuming that every collision sticks with no barrier, on 15 sites a nm². It may react sooner. The adsorbate's atoms vibrate harmonically on a rigid slab, with imaginary modes and those under 50 cm⁻¹ raised to that, which understates the entropy of what is loosely bound.", "°C": [200, 300, 400], "rev-vdW-DF2_zero_point_change_on_adsorbing_eV": 0.02, "free_energy_of_adsorption_at_10_Pa_eV": {"rev-vdW-DF2": [-3.07, -2.86, -2.65], "r²SCAN+rVV10": [-3.18, -2.97, -2.76], "optB88-vdW": [-3.02, -2.81, -2.61], "RPBE": [-2.39, -2.18, -1.97]}, "log10_rate_constant_per_s": {"rev-vdW-DF2": [-28.8, -21.3, -16.1], "r²SCAN+rVV10": [-30.0, -22.3, -16.9], "optB88-vdW": [-28.4, -20.9, -15.7], "RPBE": [-21.6, -15.3, -11.0], "range": [8.4, 7.0, 5.9], "range_without_RPBE": [1.6, 1.4, 1.2]}}, "in_rev-vdW-DF2": {"bonded": "I to 3 Ti", "bonds_to_the_slab_Å": {"I1–Ti(s)": [2.86, 2.86, 2.86]}, "bader_charge_e": -0.59, "work_function_eV": {"clean": 4.54, "with_it": 4.49}, "d_band_centre_of_the_bonded_atoms_when_clean_eV": 0.95, "moment_of_the_cell_μB": {"clean": 2.07, "with_it": 3.76}, "largest_move_of_a_slab_atom_Å": 0.14, "wavenumbers_cm-1": "76 76 110", "structure_Å": "I1 0.00 0.00 2.01; Ti(s) 0.00 -1.88 -0.15; Ti(s) -1.63 0.94 -0.15; Ti(s) 1.63 0.94 -0.15"}, "doubts": ["Some of these results are doubtful; see the notes after them."], "notes_on_the_results": {"doubts": ["It has no spin in r²SCAN+rVV10, which would make the slab a stronger magnet. Its energy includes rev-vdW-DF2's change with spin less the clean slab's, of -0.03 eV.", "It had the program's warning on its electronic state: unconfirmed state."]}, "run_times": ["a search for a fragment's poses with the learned potential PET-MAD (91 atoms): 88 s on 16 vCPUs (AMD EPYC).", "relaxations with a learned potential, and not DFT (91 atoms): 4 s on one shared H100.", "rev-vdW-DF2 relaxation of a slab, 2 runs (90 to 91 atoms): 265 to 360 s each on 16 vCPUs (AMD EPYC).", "rev-vdW-DF2 single point on a slab, with a search for lower electronic states, 5 runs (90 to 91 atoms): 108 to 2,740 s each on 16 vCPUs (AMD EPYC, Intel Xeon).", "r²SCAN+rVV10 single point on a slab, with a search for lower electronic states, 2 runs (90 to 91 atoms): 169 to 187 s each on 16 vCPUs (AMD EPYC).", "optB88-vdW single point on a slab, with a search for lower electronic states, 2 runs (90 to 91 atoms): 643 to 1,603 s each on 16 vCPUs (AMD EPYC, Intel Xeon).", "RPBE single point on a slab, with a search for lower electronic states, 2 runs (90 to 91 atoms): 718 to 799 s each on 16 vCPUs (AMD EPYC, Intel Xeon).", "rev-vdW-DF2 force constants of an adsorbate by finite differences in the DFT code (91 atoms): 538 s on 16 vCPUs (Intel Xeon)."]}